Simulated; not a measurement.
{"formula": "Ag2As3", "space_group": "C2/m", "property": "relaxed structure and formation energy", "method": {"name": "r²SCAN", "program": "dft", "known_error": "On compounds other than oxides and halides in our tests, it missed measured formation enthalpies by 0.06 eV per atom and volumes by 1.6% on average. Its competing phases and elements may have used one too. Put on one zero, their energies agreed within 0.13 meV per atom in nine of ten, but about one magnetic run in fifty ended in another state."}, "notes": ["A learned potential took the relaxation's first steps, and DFT finished it. No distortion of lower symmetry was looked for, except any that an order of spins or orbitals brings, so the crystal may be unstable against one.", "The hull is built from a list of measured and predicted phases of these elements, in the same method. Most of those were relaxed by a learned potential and then loosely by DFT, which in a few left the potential's cell as it was.", "In our tests the cohesive energies of 22 transition metals missed by 0.4 eV per atom on average, and a compound carries its elements' errors in proportion.", "A label such as Ag1 counts that element's sites, in the structure's order.", "The formation energy is relative to fcc Ag and black As (not its usual form).", "Our list of phases has no other structure of this formula, so none was compared."], "caution": "Some of these results are doubtful; see the notes after them.", "values": {"formation_energy_eV_per_atom": 0.056, "energy_above_hull_meV_per_atom": 56, "cohesive_energy_eV_per_atom": 2.81, "band_gap_eV": 0.44, "gap_is_direct": false, "least_direct_gap_eV": 0.8, "density_g_per_cm3": 6.36, "volume_Å3_per_atom": 23.0, "magnetic_order": "none", "dimensions_of_bonding": 3, "is_polar": false, "nearest_neighbours_Å": {"As–As": 2.41, "Ag–As": 2.48}, "neighbours": {"Ag1": "2 As at 2.48 Å (180° apart) and 2 Ag at 3.13 Å", "Ag2": "4 As (2 at 2.51 and 2 at 2.95 Å, the nearest two 162° apart) and 1 Ag at 3.07 Å [AgAs₄, with angles of 94, 96, 117 and 162°]", "As1": "3 As (2 at 2.47 and 1 at 2.48 Å) and 2 Ag at 2.95 Å", "As2": "2 As at 2.41 and 2.47 Å and 2 Ag at 2.48 and 2.51 Å"}, "lowest_mixture_of_other_formulas": [{"formula": "As", "share_of_atoms": 0.6}, {"formula": "Ag", "share_of_atoms": 0.4}], "energy_above_that_mixture_meV_per_atom": 56}, "structure": {"cell": {"a": 6.261, "b": 15.737, "c": 5.025, "beta": 111.74}, "sites": [["Ag", "4e", 0.25, 0.25, 0], ["Ag", "4h", 0, 0.0974, 0.5], ["As", "4i", 0.3016, 0, 0.9992], ["As", "8j", 0.187, 0.3772, 0.6903]], "relaxed_in": "r²SCAN", "before_relaxation": {"source": "a calculated one from the Alexandria database", "space_group": "C2/m", "cell": {"a": 6.325, "b": 15.946, "c": 5.086, "beta": 112.01}, "sites": [["Ag", "4e", 0.25, 0.25, 0], ["Ag", "4h", 0, 0.0967, 0.5], ["As", "4i", 0.2996, 0, 0.9958], ["As", "8j", 0.1885, 0.3773, 0.6915]]}}, "notes_on_the_results": {"notes": ["With a gap as narrow as this crystal's, r²SCAN can put the wrong valley lowest, as it does in Ge.", "Through its 2 As, Ag1 shares corners with 2 Ag (Ag–As–Ag 114°). Through its 4 As, Ag2 shares an edge with 1 Ag, and corners with 2 Ag (Ag–As–Ag 114°).", "No moments survive from a start with parallel spins.", "The band gap is indirect, from a point near k = (0.02, 0.25, 0.13) to a point near k = (0.34, 0.69, 0.19). The least direct gap lies at a point near k = (0.2, 0, −0.33). Here k is in the reciprocal axes of the conventional cell.", "In r²SCAN, a gap as narrow as this crystal's is often half the real one, or less."]}, "run_times": {"relaxation_and_ground_state": ["The learned potential PET-MAD, first guess at the structure, which DFT may not use (10 atoms): 13 s on 4 vCPUs (AMD EPYC).", "r²SCAN single point, 3 runs (10 atoms): from 20 s (40 k-points, spin-polarised) to 23 s (192 k-points) on 4 vCPUs (AMD EPYC), summing to 65 s.", "r²SCAN relaxation (10 atoms, 80 k-points, 5 steps): 10 s on 16 vCPUs (AMD EPYC).", "r²SCAN single point with band energies, 3 runs (10 atoms, 108 k-points): from 10 s (bands at 68 k-points) to 16 s (bands at 193 k-points) on 16 vCPUs (AMD EPYC), summing to 38 s.", "r²SCAN single point with band energies (10 atoms, 108 k-points, bands at 17 k-points): 15 s on 4 vCPUs (AMD EPYC).", "Together these used 19 vCPU-minutes."]}}